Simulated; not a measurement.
{"formula": "Ti6RhP2", "space_group": "P-62m", "property": "relaxed structure and formation energy", "method": {"name": "r²SCAN", "program": "dft", "known_error": "On compounds other than oxides and halides in our tests, it missed measured formation enthalpies by 0.06 eV per atom and volumes by 1.6% on average. Its competing phases and elements may have used any of our builds. Put on one zero, their energies agreed within 0.13 meV per atom in nine of ten, but about one magnetic run in fifty ended in another state."}, "notes": ["A learned potential took the relaxation's first steps, and DFT finished it. No distortion of lower symmetry was looked for, except any that an order of spins or orbitals brings, so the crystal may be unstable against one.", "The hull is built from a list of measured and predicted phases of these elements, in the same method. Most of those were relaxed by a learned potential and then loosely by DFT, which in a few left the potential's cell as it was.", "In our tests the cohesive energies of 22 transition metals missed by 0.4 eV per atom on average, and a compound carries its elements' errors in proportion.", "The states at the Fermi level are averaged over about 0.1 eV.", "A label such as Ti1 counts that element's sites, in the structure's order.", "The formation energy is relative to ω-Ti (lower in r²SCAN than its usual form), fcc Rh and black P (measured enthalpies usually start from red P or else from white P, which lies higher).", "Our list of phases has no other structure of this formula, so none was compared."], "structure": {"cell": {"a": 6.904, "c": 3.324}, "sites": [["Ti", "3f", 0.4177, 0, 0], ["Ti", "3g", 0.7343, 0, 0.5], ["Rh", "1a", 0, 0, 0], ["P", "2d", "1/3", "2/3", 0.5]], "relaxed_in": "r²SCAN", "before_relaxation": {"source": "a guess, made by putting other elements into a structure that a learned potential had relaxed, and scaling its cell", "space_group": "P-62m", "cell": {"a": 6.942, "c": 3.377}, "sites": [["Ti", "3f", 0.4121, 0, 0], ["Ti", "3g", 0.7551, 0, 0.5], ["Rh", "1a", 0, 0, 0], ["P", "2d", "1/3", "2/3", 0.5]]}}, "values": {"formation_energy_eV_per_atom": -0.897, "energy_above_hull_meV_per_atom": 102, "cohesive_energy_eV_per_atom": 5.38, "band_gap_eV": 0.0, "states_at_fermi_level_per_eV_per_atom": 0.89, "unenhanced_sommerfeld_coefficient_mJ_per_K2_per_mol_of_atoms": 2.1, "density_g_per_cm3": 5.47, "volume_Å3_per_atom": 15.25, "magnetic_order": "none", "dimensions_of_bonding": 3, "is_polar": false, "nearest_neighbours_Å": {"Ti–Rh": 2.48, "Ti–P": 2.57}, "neighbours": {"Ti1": "4 P at 2.66 Å, 8 Ti (2 at 2.75, 4 at 3.03 and 2 at 3.32 Å) and 1 Rh at 2.88 Å", "Ti2": "2 Rh at 2.48 Å, 2 P at 2.57 Å and 10 Ti at 2.75 to 3.32 Å", "Rh": "9 Ti (6 at 2.48 and 3 at 2.88 Å)", "P": "9 Ti (3 at 2.57 and 6 at 2.66 Å)"}, "shortest_distances_of_other_pairs_Å": {"Rh–Rh": 3.32}, "lowest_mixture_of_other_formulas": [{"formula": "Ti2P", "space_group": "Pnma", "share_of_atoms": 0.667, "formation_energy_eV_per_atom": -1.165, "structure_is_from": "OQMD"}, {"formula": "Ti2Rh", "space_group": "I4/mmm", "share_of_atoms": 0.333, "formation_energy_eV_per_atom": -0.667, "structure_is_from": "the Materials Project"}], "energy_above_that_mixture_meV_per_atom": 102}, "notes_on_the_results": {"notes": ["Through its 4 P, Ti1 shares edges with 8 Ti, and corners with 16 Ti (Ti–P–Ti 71 to 141°). Through its 2 P, Ti2 shares edges with 2 Ti, and corners with 12 Ti (Ti–P–Ti 71 to 141°). That count leaves out Rh.", "No lower state came from starting with parallel or opposed spins. The first, coarse run had moments, which died in the relaxation."]}, "run_times": {"relaxation_and_ground_state": ["The learned potential PET-MAD, first guess at the structure, which DFT may not use (9 atoms): 9 s on 4 vCPUs (AMD EPYC).", "r²SCAN single point, 16 runs (9 atoms): from 8 s (275 k-points, light settings) to 35 s (275 k-points, spin-polarised, light settings) on 4 vCPUs (AMD EPYC), summing to 5.0 min.", "r²SCAN single point, 3 runs (18 atoms, spin-polarised, light settings): from 15 s (150 k-points) to 35 s (198 k-points) on 16 vCPUs (AMD EPYC), summing to 66 s.", "r²SCAN relaxation, 2 runs (9 atoms, 396 k-points, spin-polarised, 7 steps): 27 s each on 16 vCPUs (AMD EPYC).", "r²SCAN single point with band energies (9 atoms, 432 k-points, bands at 162 k-points): 13 s on 16 vCPUs (AMD EPYC).", "Together these used 56 vCPU-minutes."]}}